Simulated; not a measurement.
{"formula": "WS2", "space_group": "P-6m2", "property": "band gap", "method": {"name": "HSE06, without phonons or spin–orbit coupling, but for the values that name the coupling", "program": "dft", "known_error": "In our tests on 150 semiconductors to which it gave 1 to 4 eV, HSE06 missed the measured gap by 0.3 eV on average, and was up to about 1 eV too narrow in ionic ones."}, "notes": ["HSE06's band edges were sought on its k-mesh, at points where the ground state's bands lie at or near their edges, and where its own levels pointed to a narrower gap. So a place that symmetry doesn't fix is usually taken from those bands, and is only rough.", "The change that spin–orbit coupling makes to the gap is from HSE06 made self-consistent with it.", "In our tests on 16 gaps under 4 eV, HSE06 with the coupling was 0.2 eV narrower than measured on average, and it can be 1 eV narrower in an ionic crystal.", "Coordinates of k are in the reciprocal axes of the conventional cell."], "structure": {"cell": {"a": 3.169, "c": 19.319}, "sites": [["W", "1a", 0, 0, 0], ["W", "2h", "1/3", "2/3", 0.3233], ["S", "2g", 0, 0, 0.2424], ["S", "2g", 0, 0, 0.4042], ["S", "2h", "1/3", "2/3", 0.0809]], "relaxed_in": "r²SCAN+rVV10", "starting_structure": "a calculated one from the Alexandria database"}, "values": {"band_gap_eV": 1.68, "gap_type": "indirect", "valence_top_at": "A", "conduction_bottom_at": "near k = (0.17, 0.17, 0)", "least_direct_gap_eV": 2.27, "least_direct_gap_at": "H", "band_gap_with_spin_orbit_eV": 1.59, "least_direct_gap_with_spin_orbit_eV": 2.02}, "measured": ["Measured on WS2 (P-6m2): optical gap 2.02 eV (film, 1 layer, photoluminescence band centre).", "Measured on WS2 (P-6m2): optical gap 1.97 eV (film, 1 layer, optical absorption edge).", "Measured on WS2 (phase not stated): smallest direct gap 2.06 eV (77 K, A exciton transition energy, exciton binding not added).", "Measured on WS2 (P63/mmc): smallest direct gap 1.98 eV (300 K, A exciton transition energy, exciton binding not added)."], "ground_state": {"method": "r²SCAN+rVV10", "program": "dft", "energy_above_hull_meV_per_atom": 8, "band_gap_eV": 1.22, "band_gap_with_spin_orbit_eV": 1.15, "magnetic_order": "none"}, "notes_on_the_results": {"notes": ["The remaining notes are on the crystal's structure and ground state.", "The crystal lies 8 meV per atom above another structure of this formula, a measured one (COD 9012191) in space group P6_3/mmc."]}, "run_times": {"this_property": ["HSE06 single point with band energies, 2 runs (9 atoms): 7 s (27 k-points, bands at 3 k-points) and 23 s (162 k-points, bands at 2 k-points) on 16 vCPUs (AMD EPYC).", "HSE06+SOC single point with band energies (9 atoms, 27 k-points, bands at 3 k-points): 46 s on 16 vCPUs (AMD EPYC).", "Together these used 20 vCPU-minutes."]}}